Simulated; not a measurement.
{"formula": "Cs3Rb2NpO6", "space_group": "C2/m", "property": "spin–orbit splittings at the band edges", "method": {"name": "r²SCAN with spin–orbit coupling", "program": "our DFT code", "known_error": "In our tests on 11 semiconductors with no atom heavier than tellurium, r²SCAN's split-off energies were typically 5% under the measured ones (in Carrier and Wei, arXiv:cond-mat/0403409), while its gaps are usually too narrow, and its spin splittings have had only one test against measurement (Sakano et al., arXiv:1205.3005)."}, "notes": ["The bands, and so the gap, were made self-consistent with spin–orbit coupling, with no atom moved.", "The crystal has an inversion, which with time reversal keeps every level twofold, so no band's spins are split.", "Coordinates of k are in the reciprocal axes of the conventional cell.", "The remaining notes are on the crystal's structure and ground state.", "Where empty 5f levels set the gap, that in r²SCAN can be far narrower than a hybrid functional's, and we haven't tested it against measurement.", "With spin–orbit coupling a gap in r²SCAN is usually too narrow, so it needn't be nearer the real one than the gap without."], "structure": {"cell": {"a": 6.87, "b": 11.848, "c": 6.893, "beta": 108.77}, "sites": [["Cs", "2a", 0, 0, 0], ["Cs", "4g", 0, 0.3294, 0], ["Rb", "4h", 0, 0.1662, 0.5], ["Np", "2d", 0, 0.5, 0.5], ["O", "4i", 0.3215, 0, 0.6875], ["O", "8j", 0.1808, 0.3794, 0.6788]], "relaxed_in": "r²SCAN", "starting_structure": "a calculated one from the Alexandria database"}, "values": {"r²SCAN_gap_without_the_coupling_eV": 1.54, "r²SCAN_gap_with_the_coupling_eV": 1.23, "valence_top_at": "zone-boundary point k = (0.5, 0.5, −0.5)", "conduction_bottom_at": "zone-boundary point k = (0, 1, 0.5)", "valence_spin_splitting_meV": 0, "valence_spin_splitting_coefficient_α_eV_Å": 0, "conduction_spin_splitting_meV": 0, "conduction_spin_splitting_coefficient_α_eV_Å": 0}, "ground_state": {"method": "r²SCAN", "program": "our DFT code", "energy_above_hull_meV_per_atom": 0, "magnetic_order": "none"}, "repeats": [{"of": "a study of the band edges with spin–orbit coupling", "report": ["VASP calculated the crystal again in r²SCAN with spin–orbit coupling, self-consistently and with no atom moved. VASP's levels were taken at the k-points of our DFT code's edges. The bands without the coupling are our DFT code's.", "Band gap with the coupling: 1.20 eV, indirect, from the zone-boundary point k = (0.5, 0.5, −0.5) to the zone-boundary point k = (0, 1, 0.5). At the valence edge's k-point the direct gap is only 16 meV wider. Here k is in the reciprocal axes of the conventional cell.", "Without the coupling, the valence edge at the zone-boundary point k = (0.5, 0.5, −0.5) has three levels within 330 meV. With it, the second pair of levels there lies 253 meV lower than the first, and the third 559 meV lower. The closest fit to one threefold level has a split-off energy of 370 meV. That doesn't count as a value, since levels so far apart may be unrelated, and fit by chance.", "Without the coupling, the conduction edge isn't a threefold level that lies clear of the other bands, so it gets no split-off energy.", "The crystal has an inversion, which with time reversal keeps every level twofold, so no band's spins are split."]}], "notes_on_the_results": {"notes": ["Without the coupling, the valence edge at the zone-boundary point k = (0.5, 0.5, −0.5) has three levels within 330 meV. With it, the second pair of levels there lies 251 meV lower than the first, and the third 570 meV lower. The closest fit to one threefold level has a split-off energy of 383 meV. That doesn't count as a value, since levels so far apart may be unrelated, and fit by chance.", "Without the coupling, the conduction edge isn't a threefold level that lies clear of the other bands, so it gets no split-off energy."]}, "run_times": {"this_property": ["Our DFT code, r²SCAN+SOC single point with band energies (12 atoms, 32 k-points, with a search for the band edges over many further k-points): 5.0 min on 16 vCPUs (Intel Xeon)."]}}